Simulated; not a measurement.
{"material": "amorphous SiO₂/largely crystalline HfO₂ with an oxide layer of 75% Ac and 25% Pb", "family": "dipole layers between amorphous silica and largely crystalline hafnia", "design": {"dopant": "Pb", "codopant": "Ac", "share": 75}, "added_cations_1e14_per_cm2": {"Ac": 5.44, "Pb": 1.81}, "method": "Learned potentials made this structure. NEP89 quenched the two films, and PET-MAD relaxed them, and then, with every mass set to 25 u, melted the middle of the stack at 5000 K, held it at 3200 K for 4.5 ps, cooled it to 1400 K in 9 ps and then to 100 K, and relaxed it. r²SCAN at 500 eV (PAW, Γ point, dipole correction) then relaxed it for up to 12 steps, towards 0.12 eV/Å. Atoms tagged 0 stayed where the potentials put them, and those tagged 2 moved as one body. The undoped stacks' and crystalline oxides' values were calculated beforehand in the DFT code, with the same PAW files. A threshold shift is the vacuum step of a blank, which is the same stack with a layer of HfO₂, less this stack's.", "check_against_measurements": "This method missed its check: for six elements, differences between mean shifts were 0.32 V off, where 0.25 was allowed and predicting no change gives 0.44. That supports a large change's direction, and not its size. The other quantities are unchecked. No measured shift was compared for Ac. No measured shift was compared for Pb.", "limits": "There is no silicon channel, gate metal or fixed charge, and the layer was put at the interface by hand. The potentials have no explicit long-range electrostatics. PET-MAD's energies favour large dipoles more than r²SCAN's do, so it probably exaggerates differences between layers. The slab's free faces can set its gap. The melt's height is fixed by an assumed volume for each oxide, which the added thickness mostly repeats.", "note": "This is one small glass. Its step scatters from glass to glass by 0.6 to 1.2 V, depending on the layer, so only the mean of many is a prediction. A state's shares are as the DFT code divides it among the atoms, and another division would give other shares.", "zero_of_the_shifts": "The blank only adds HfO₂ to HfO₂, which should shift nothing, yet its vacuum step lies 0.26 ± 0.05 V from that of the stack with no layer, for an unknown cause. So the zero of these shifts is unsure by about that much, and those from the blank were mostly more negative than the measured ones.", "threshold_shift_of_all_cells_V": {"mean": -0.815, "standard_error": 0.072, "cells": 127, "mean_from_the_stack_with_no_layer": -0.549}, "r2SCAN": {"vacuum_step_hafnia_less_silica_eV": -0.701, "slab_gap_eV": 3.639, "highest_filled_state_shares": {"O": 0.93, "Si": 0.0, "Hf": 0.04, "Ac": 0.01, "Pb": 0.02}, "lowest_empty_state_shares": {"O": 0.41, "Si": 0.02, "Hf": 0.02, "Ac": 0.02, "Pb": 0.54}, "threshold_shift_V": -0.994, "largest_force_left_eV_per_angstrom": 0.087, "dopants": {"Ac": {"effective_coordination_number": 5.96, "oxygen_bond_angstrom": 2.579, "share_of_its_oxygens_on_Si": 0.29, "share_of_its_oxygens_on_Hf": 0.77}, "Pb": {"effective_coordination_number": 3.19, "oxygen_bond_angstrom": 2.32, "share_of_its_oxygens_on_Si": 0.57, "share_of_its_oxygens_on_Hf": 0.57}}, "Si_O_Si_bridges": 43, "oxygens_on_one_Si": 10, "O_O_bonds": 0}, "structure_from_the_learned_potentials": {"cell_angstrom": [10.5, 10.5, 30.0], "elements": "O O O O O Si Si O O O O O O O Si O O Si O O O Si Si Si Si O O Si O O O Si O Si O O O O O O O Si O O O Si O Si O O Si Si O O Si O Si O O Si Si O O O Si O Si O O Si O Si O O O O Hf Hf O Hf Hf O O O O O O O O Hf O O Hf Hf O Hf O Hf Hf O O O Hf O Hf Hf O Hf O Hf O O O O Hf O Hf Hf O Hf O Hf O Hf O O O O O O O O O O O O O O O Hf Hf Hf O O Ac O Ac Pb O O Ac O O Ac O Ac O Pb O Ac O O O", "tags": "0001000011000001111000010111010011111001001001101011111011010011100111102112122122111112222121222111112112221121221212221112111222121122212121121111111111111111111", "positions_angstrom": [[8.595, 2.858, 5.345], [7.49, 2.323, 7.655], [4.572, 2.184, 7.939], [5.057, 9.851, 12.561], [8.938, 7.068, 8.596], [7.246, 3.088, 6.246], [4.482, 1.883, 6.35], [7.182, 4.684, 6.528], [7.123, 0.066, 14.24], [4.601, 0.184, 9.606], [0.291, 10.341, 8.009], [3.583, 8.041, 5.893], [9.866, 8.601, 6.303], [5.073, 6.066, 6.457], [10.054, 2.414, 5.947], [7.796, 3.011, 12.094], [10.109, 8.896, 9.951], [4.941, 1.747, 9.508], [4.093, 2.405, 10.773], [5.875, 2.416, 5.666], [7.478, 7.368, 6.495], [3.532, 6.531, 6.497], [8.811, 2.454, 8.577], [3.953, 8.724, 12.221], [6.568, 6.095, 7.031], [8.558, 3.591, 9.684], [2.056, 10.408, 10.474], [3.872, 2.258, 12.377], [2.935, 6.519, 8.017], [3.162, 5.552, 15.039], [10.207, 0.818, 5.609], [3.209, 9.513, 6.48], [4.024, 3.288, 15.571], [8.71, 7.089, 12.711], [9.45, 8.369, 13.388], [2.626, 1.247, 12.652], [9.123, 1.145, 9.579], [2.65, 5.409, 5.683], [6.499, 6.269, 8.652], [6.481, 1.921, 9.989], [4.184, 0.282, 6.105], [2.167, 3.931, 6.224], [0.928, 6.118, 9.58], [8.343, 9.506, 8.122], [10.048, 2.59, 7.557], [5.396, 5.642, 9.795], [3.408, 3.678, 13.012], [9.527, 10.202, 9.019], [6.144, 4.365, 10.4], [0.786, 3.398, 5.521], [2.935, 4.0, 14.544], [1.743, 10.486, 12.099], [3.79, 5.084, 9.718], [3.704, 8.507, 10.638], [10.048, 7.203, 9.821], [2.064, 4.099, 7.859], [3.312, 9.728, 9.631], [5.848, 5.206, 13.252], [1.741, 9.798, 5.885], [7.234, 3.234, 10.619], [8.673, 8.107, 7.327], [3.147, 9.31, 8.083], [9.39, 6.747, 11.237], [2.474, 9.169, 12.84], [5.773, 6.605, 12.555], [3.262, 2.797, 5.82], [2.335, 5.307, 8.929], [4.433, 7.457, 13.132], [4.654, 10.286, 15.204], [5.538, 0.195, 13.885], [5.452, 6.708, 10.976], [0.245, 10.005, 6.419], [4.054, 2.733, 24.589], [5.283, 2.948, 20.92], [5.337, 1.47, 17.899], [1.612, 2.733, 24.649], [6.262, 2.691, 19.199], [2.761, 4.482, 24.223], [9.262, 7.982, 22.635], [1.342, 3.231, 19.122], [0.173, 6.231, 23.125], [9.302, 9.737, 24.585], [5.344, 6.346, 20.934], [9.249, 1.885, 14.102], [9.697, 7.785, 18.393], [0.172, 0.257, 15.616], [8.872, 9.118, 16.042], [9.302, 2.736, 24.587], [6.86, 2.734, 24.642], [2.76, 0.982, 24.222], [6.541, 0.984, 22.824], [8.187, 6.551, 20.247], [8.007, 4.484, 24.216], [9.254, 0.645, 20.374], [1.612, 9.73, 24.648], [0.175, 2.734, 23.119], [9.264, 0.99, 22.631], [9.932, 2.38, 16.007], [0.137, 9.264, 17.189], [1.573, 7.929, 19.585], [8.795, 5.709, 13.58], [1.021, 7.298, 16.646], [2.761, 7.981, 24.225], [0.729, 2.269, 17.512], [4.257, 4.728, 20.559], [5.423, 6.234, 23.115], [6.537, 4.484, 22.825], [8.008, 7.983, 24.217], [4.941, 4.281, 18.695], [9.218, 10.167, 14.269], [4.014, 0.984, 22.637], [0.059, 6.189, 21.082], [6.861, 6.235, 24.64], [4.054, 9.736, 24.594], [9.936, 7.974, 20.37], [4.012, 7.988, 22.638], [1.602, 6.319, 18.397], [8.01, 0.984, 24.214], [1.289, 0.983, 22.833], [0.176, 9.732, 23.118], [7.547, 1.24, 19.611], [9.23, 4.728, 20.477], [6.55, 8.044, 18.415], [5.423, 2.734, 23.116], [8.169, 1.861, 16.625], [10.436, 4.95, 18.82], [10.275, 2.744, 20.618], [1.287, 4.485, 22.837], [1.614, 6.232, 24.655], [4.057, 6.234, 24.591], [0.279, 9.806, 21.027], [6.862, 9.735, 24.643], [3.534, 6.752, 17.583], [5.259, 9.482, 20.862], [9.259, 4.49, 22.632], [4.01, 4.488, 22.635], [9.302, 6.233, 24.596], [8.247, 9.296, 20.51], [1.289, 7.978, 22.836], [6.589, 8.047, 20.366], [5.423, 9.735, 23.119], [4.237, 4.973, 16.911], [9.282, 4.335, 15.929], [6.539, 7.985, 22.826], [7.156, 10.343, 17.379], [2.387, 4.9, 20.05], [7.083, 3.705, 14.438], [10.119, 2.554, 12.216], [2.571, 1.659, 19.404], [2.205, 9.672, 17.176], [3.11, 1.359, 16.852], [7.749, 4.091, 19.229], [0.213, 0.214, 12.535], [3.143, 8.056, 15.575], [5.163, 1.748, 13.313], [2.88, 9.927, 20.435], [2.335, 4.37, 17.624], [0.222, 5.631, 14.79], [9.86, 0.008, 18.571], [8.013, 6.08, 17.616], [7.126, 7.496, 12.69], [6.152, 5.204, 16.335], [1.409, 3.458, 14.761]]}, "structure_after_r2SCAN": {"cell_angstrom": [10.5, 10.5, 30.0], "elements": "O O O O O Si Si O O O O O O O Si O O Si O O O Si Si Si Si O O Si O O O Si O Si O O O O O O O Si O O O Si O Si O O Si Si O O Si O Si O O Si Si O O O Si O Si O O Si O Si O O O O Hf Hf O Hf Hf O O O O O O O O Hf O O Hf Hf O Hf O Hf Hf O O O Hf O Hf Hf O Hf O Hf O O O O Hf O Hf Hf O Hf O Hf O Hf O O O O O O O O O O O O O O O Hf Hf Hf O O Ac O Ac Pb O O Ac O O Ac O Ac O Pb O Ac O O O", "tags": "0001000011000001111000010111010011111001001001101011111011010011100111102112122122111112222121222111112112221121221212221112111222121122212121121111111111111111111", "positions_angstrom": [[8.595, 2.858, 5.345], [7.49, 2.323, 7.655], [4.572, 2.184, 7.939], [5.147, 10.005, 12.359], [8.938, 7.068, 8.596], [7.246, 3.088, 6.246], [4.482, 1.883, 6.35], [7.182, 4.684, 6.528], [7.26, 0.275, 13.97], [4.712, 0.166, 9.533], [0.291, 10.341, 8.009], [3.583, 8.041, 5.893], [9.866, 8.601, 6.303], [5.073, 6.066, 6.457], [10.054, 2.414, 5.947], [7.912, 3.106, 12.03], [10.127, 8.9, 9.929], [4.996, 1.742, 9.479], [4.086, 2.429, 10.647], [5.875, 2.416, 5.666], [7.478, 7.368, 6.495], [3.532, 6.531, 6.497], [8.811, 2.454, 8.577], [4.039, 8.857, 12.142], [6.568, 6.095, 7.031], [8.563, 3.643, 9.614], [2.154, 10.527, 10.404], [3.926, 2.395, 12.26], [2.935, 6.519, 8.017], [3.272, 5.721, 14.854], [10.207, 0.818, 5.609], [3.209, 9.513, 6.48], [4.25, 3.481, 15.338], [8.745, 7.24, 12.659], [9.514, 8.557, 13.202], [2.681, 1.398, 12.592], [9.122, 1.15, 9.566], [2.65, 5.409, 5.683], [6.499, 6.269, 8.652], [6.523, 1.95, 9.994], [4.184, 0.282, 6.105], [2.167, 3.931, 6.224], [0.937, 6.118, 9.56], [8.343, 9.506, 8.122], [10.048, 2.59, 7.557], [5.386, 5.652, 9.795], [3.476, 3.848, 12.806], [9.527, 10.202, 9.019], [6.141, 4.379, 10.387], [0.786, 3.398, 5.521], [3.092, 4.169, 14.369], [1.832, 10.626, 12.023], [3.785, 5.091, 9.714], [3.722, 8.541, 10.591], [10.063, 7.209, 9.81], [2.064, 4.099, 7.859], [3.376, 9.775, 9.599], [5.916, 5.324, 13.187], [1.741, 9.798, 5.885], [7.268, 3.285, 10.595], [8.673, 8.107, 7.327], [3.147, 9.31, 8.083], [9.428, 6.752, 11.22], [2.572, 9.324, 12.775], [5.837, 6.717, 12.494], [3.262, 2.797, 5.82], [2.335, 5.307, 8.929], [4.537, 7.625, 13.076], [4.81, 10.432, 14.997], [5.669, 0.356, 13.674], [5.45, 6.759, 10.925], [0.245, 10.005, 6.419], [4.278, 2.899, 24.338], [5.523, 3.135, 20.689], [5.535, 1.67, 17.674], [1.836, 2.898, 24.399], [6.473, 2.891, 18.956], [2.985, 4.647, 23.973], [9.486, 8.147, 22.384], [1.553, 3.41, 18.942], [0.397, 6.397, 22.874], [9.526, 9.902, 24.335], [5.569, 6.5, 20.701], [9.429, 2.071, 13.954], [9.849, 8.018, 18.176], [0.379, 0.42, 15.398], [9.022, 9.314, 15.84], [9.526, 2.902, 24.337], [7.084, 2.899, 24.392], [2.984, 1.147, 23.972], [6.765, 1.15, 22.574], [8.395, 6.732, 20.027], [8.231, 4.649, 23.966], [9.454, 0.823, 20.14], [1.836, 9.896, 24.397], [0.399, 2.899, 22.868], [9.488, 1.156, 22.381], [10.143, 2.548, 15.852], [0.308, 9.456, 16.976], [1.726, 8.062, 19.36], [8.818, 5.939, 13.619], [1.156, 7.452, 16.422], [2.985, 8.146, 23.974], [0.923, 2.427, 17.358], [4.475, 4.895, 20.316], [5.647, 6.4, 22.864], [6.761, 4.65, 22.575], [8.232, 8.148, 23.966], [5.143, 4.457, 18.468], [9.343, 10.355, 14.096], [4.238, 1.15, 22.387], [0.262, 6.35, 20.847], [7.085, 6.4, 24.39], [4.278, 9.902, 24.344], [10.131, 8.141, 20.136], [4.236, 8.153, 22.387], [1.8, 6.465, 18.178], [8.234, 1.15, 23.964], [1.513, 1.148, 22.583], [0.4, 9.897, 22.868], [7.745, 1.447, 19.423], [9.432, 4.9, 20.234], [6.703, 8.212, 18.209], [5.647, 2.899, 22.865], [8.35, 2.06, 16.424], [10.642, 5.128, 18.596], [10.484, 2.92, 20.41], [1.511, 4.65, 22.587], [1.838, 6.397, 24.405], [4.281, 6.4, 24.341], [0.486, 9.979, 20.781], [7.086, 9.9, 24.392], [3.703, 6.904, 17.386], [5.495, 9.652, 20.651], [9.482, 4.655, 22.382], [4.234, 4.653, 22.384], [9.526, 6.398, 24.346], [8.441, 9.483, 20.259], [1.513, 8.143, 22.586], [6.8, 8.2, 20.148], [5.647, 9.9, 22.869], [4.424, 5.144, 16.698], [9.539, 4.504, 15.786], [6.763, 8.15, 22.575], [7.353, 10.508, 17.271], [2.605, 5.088, 19.831], [7.235, 3.81, 14.378], [10.252, 2.723, 12.091], [2.789, 1.877, 19.224], [2.372, 9.857, 17.083], [3.254, 1.574, 16.65], [7.96, 4.286, 18.987], [0.289, 0.347, 12.38], [3.312, 8.263, 15.432], [5.251, 1.9, 13.127], [3.086, 10.094, 20.174], [2.549, 4.495, 17.417], [0.404, 5.79, 14.579], [10.017, 0.213, 18.326], [8.237, 6.286, 17.368], [7.168, 7.647, 12.555], [6.33, 5.39, 16.151], [1.596, 3.561, 14.635]]}, "run_times": ["melt and quench of 2 cells with the learned potential PET-MAD, 64 runs (163 atoms): 2,033 to 6,212 s each on 4 vCPUs (AMD EPYC, Intel Xeon).", "r²SCAN relaxation, 128 runs (163 atoms): 341 to 1,994 s each on 16 vCPUs (AMD EPYC, Intel Xeon).", "HSE06 single point, 4 runs (163 atoms): 802 to 1,280 s each on 16 vCPUs (AMD EPYC, Intel Xeon)."]}